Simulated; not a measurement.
{"what": "Modifying a surface, as before an etch: O replaced by 2 F, on fluorinated MgO(111), with 13.1 bridging F per nm²", "coverage": "6 exchanges in the cell, which is 6.6 per nm², or 1/2 for each (1×1) cell of the unreconstructed face", "series": "The coverage changes, through 1, 2, 3, 4 and 6 in the cell.", "method": "Plane-wave PAW DFT in our DFT code, with a smooth cutoff centred on 570 eV, a Γ-centred 2×2 mesh, a dipole correction, and Gaussian smearing of 0.02 eV, extrapolated to zero. Slabs and gases were relaxed in r²SCAN+rVV10. RPBE, rev-vdW-DF2 and HSE06 are single points on the r²SCAN+rVV10 structures and lattice, and of those only rev-vdW-DF2 has dispersion. The cell keeps the untreated lattice, so a modified layer can be strained. Energies have no zero-point, thermal or spin–orbit terms, and none is a barrier. Each slab's energy had a search for lower electronic states, spin-polarised ones included (a lighter one in HSE06). Each gas is the lowest of a few shapes, in each functional's own lowest spin, which needn't be the measured ground state.", "starting_surface": "Mg₃₆F₂₄O₂₄, over 91.5 Å². The slab was cut from the bulk crystal, with 3 layers of Mg, of which the lowest is held. Its outer plane is of F. Its back has the same ending, which is held too.", "search": "Basin hopping with short anneals, on the learned potentials PET-MAD-XS and PET-MAD-S (1.6), which have no spin, tried 19,342 structures, with the added atoms on the surface, in its bonds and beneath it. From the lowest, 200 more were tried on another learned potential. The surface's own atoms could move, but none was added or lost beyond the exchange, which fixes only the net composition. A structure didn't count if a molecule had come off, if two like added atoms had bonded, if one lay among the held atoms, or if it stood over 6 Å above the starting top. DFT calculated 17 of them and relaxed 3, with PET-MAD-S choosing the optimiser's steps. The lowest in this cell needn't be the real surface's form, nor one that it can reach.", "known_errors": "This surface's values haven't been checked against measurements. On elemental metals, r²SCAN+rVV10 overbound 14 measured adatoms by a mean 12% of their bonds (0.41 eV), and RPBE erred by 5%. Against nine measured enthalpies of reactions among main-group gases, the bare electronic energies were off by a mean 2% (0.16 eV) in r²SCAN+rVV10, 8% in RPBE, 5% in rev-vdW-DF2 and 2% in HSE06. Against four of tungsten's fluorides, which also lack spin–orbit coupling, r²SCAN+rVV10 overbound by a mean 7% (0.9 eV). Removal energies haven't been checked against measurements, and aren't etch rates. They can jump by several eV between coverages, with how well the hole heals. Of about 1,600 whose remaining atoms another calculation also reached, a fifth were over 10% lower with the rest in its lowest known form. RPBE's removal energies can be far below the others'. In one test each on Si, TiN and HfO₂, relaxing the slabs in RPBE at its own volume raised them by 1, 5 and 19% (up to 0.65 eV), which closed under a fifth of that difference. A second search, twice as hard and from another seed, ended over 0.05 eV a cell above or below the first in 3 of 78 plain overlayers, and in 33 of 76 rebuilt layers. Those 33 differed by a median 3% of the mean reaction energy (0.04 eV), and four by over 10%. On the same structures and one k-point, VASP differed from our DFT code by a mean 0.7% in both 173 reaction energies (0.01 eV) and 100 removal energies (0.03 eV). Lower structures can still have been missed. A rebuilt layer's shift of levels depends on the structure that its search ended in, which all the methods share. In 76 such layers a second search moved it by a mean 22% (0.24 eV) in r²SCAN+rVV10, and by up to 2 eV, with a change of sign. It moved 78 plain overlayers' shifts by a mean 4%, and seven of those by 0.05 to 0.5 eV.", "lowest_structure_in_r²SCAN+rVV10": "Back bonds broken in the cell, besides those of the atoms that were exchanged: 6. Added atoms that lie beneath a neighbour: 6. Atoms other than H, N, O, S and halogens that lie over 1.2 Å from the starting places that they best match: 6 Mg (up to 2.2 Å; 6 lifted by over 1.5 Å, and at most 2.1).", "reaction_energies_eV (negative is downhill)": [{"reaction": "O(surface) + 2 HF(g) → 2 F(surface) + H₂O(g)", "mean_from_the_starting_surface": {"r²SCAN+rVV10": -1.71, "RPBE": -1.77, "rev-vdW-DF2": -1.67, "HSE06": -1.67}, "methods_on_its_sign": "they agree", "mean_from_4_to_6_in_the_cell": {"r²SCAN+rVV10": -1.97, "RPBE": -2.0, "rev-vdW-DF2": -1.92, "HSE06": -1.94}}, {"reaction": "O(surface) + F₂(g) → 2 F(surface) + 1/2 O₂(g)", "mean_from_the_starting_surface": {"r²SCAN+rVV10": -4.85, "RPBE": -4.81, "rev-vdW-DF2": -4.67, "HSE06": -4.87}, "methods_on_its_sign": "they agree"}], "taking_off_an_atom": {"about": "The energy to take one atom of the surface into the gas, alone or with ligands from within 5 Å. PET-MAD-S ranked up to 12 unlike atoms that have enough within that reach, mostly with only their own and the nearest others, and DFT relaxed what the easiest of those left behind. That had no further search, so each value is an upper bound on its reaction's energy in this cell. A lone atom was taken from a modified site. Bonds and moves are net changes, since a like atom can drop into the hole. Only these products were tried.", "from_this_surface": [{"leaves_as": "MgF₂(g)", "its_unpaired_electrons_in_r²SCAN+rVV10": 0, "energy_eV": {"r²SCAN+rVV10": 4.81, "RPBE": 3.57, "rev-vdW-DF2": 4.27, "HSE06": 4.23}, "methods_on_the_sign": "they agree", "bonds_cut": {"Mg–F": 5}, "its_ligands": "It had 2 of its 2 ligands already.", "atoms_tried": 2, "largest_move_of_the_rest_Å": 0.33}]}, "the_modified_layer": {"about": "All in r²SCAN+rVV10, as means over each group. For the surface's own atoms, two numbers are the values before and after the modification. Bonds are judged by distance. A back bond joins two of the starting surface's atoms, other than H and terminal groups, and counts as broken once it's 25% longer or another atom has gone into it. ICOHP (more negative for a stronger covalent bond, and not a bond energy) and the bond order ICOBI come from our DFT code's own, still provisional projection, and compare only between bonds of the same elements. Bader's charges are left out where their basins are in doubt. Löwdin's depend on the projection, and show only trends.", "added_atoms": [{"atoms": "6 F, bonded to 4 Mg, with at least one of those over 0.6 Å above it", "height_over_those_Å": 0.44, "Bader_charge_e": -0.93, "Löwdin_charge_e": -0.77, "F–Mg": {"length_Å": 2.088, "range_Å": [2.02, 2.26], "ICOHP_eV": -1.03, "ICOBI": 0.08}}, {"atoms": "6 F, bonded to 2 Mg", "height_over_those_Å": 1.04, "Bader_charge_e": -0.89, "Löwdin_charge_e": -0.8, "F–Mg": {"length_Å": 1.874, "ICOHP_eV": -1.53, "ICOBI": 0.14}}], "lowest_and_highest_added_atom_over_the_starting_top_Å": [-2.35, 2.23], "mean_distance_to_the_nearest_like_added_atom_Å": {"F": 2.97}, "the_surface's_atoms": [{"atoms": "12 Mg, bonded to 1 F of the added atoms", "rise_Å": 0.05, "Bader_charge_e": [1.75, 1.76], "change_of_Löwdin_charge_e": 0.02, "back_bonds_an_atom": {"before": 6.0, "kept": 5.0, "lost_in_the_exchange": 1.0}, "kept_back_bonds": {"to": "F, O", "length_Å": [2.058, 2.062], "ICOHP_eV": [-1.35, -1.36], "ICOBI": [0.129, 0.136]}}, {"atoms": "6 Mg, bonded to 2 F of the added atoms", "rise_Å": -0.07, "Bader_charge_e": [1.74, 1.75], "change_of_Löwdin_charge_e": 0.03, "back_bonds_an_atom": {"before": 6.0, "kept": 4.0, "lost_in_the_exchange": 2.0}, "kept_back_bonds": {"to": "O", "length_Å": [2.098, 2.05], "ICOHP_eV": [-1.39, -1.53], "ICOBI": [0.141, 0.156]}}, {"atoms": "6 lifted Mg, bonded to 2 F of the added atoms", "rise_Å": 2.15, "Bader_charge_e": [1.76, 1.79], "change_of_Löwdin_charge_e": 0.08, "back_bonds_an_atom": {"before": 6.0, "kept": 3.0, "broken": 1.0, "lost_in_the_exchange": 2.0}, "kept_back_bonds": {"to": "F", "length_Å": [1.964, 2.018], "ICOHP_eV": [-1.32, -1.15], "ICOBI": [0.106, 0.1]}}], "broken_back_bonds_in_the_cell": 6}, "levels_eV": {"about": "The edges are the highest filled and lowest empty levels on the mesh, from the vacuum over the top face. The whole slab's are often states of its untreated back, so the upper half's take only levels with a third or more of their weight above about the starting slab's middle, and can jump by 1 eV or more as a level crosses that share. They are a thin slab's, which may be surface states, and aren't the bulk's ionisation energy or electron affinity.", "edges": {"r²SCAN+rVV10": {"before": {"whole_slab": [-8.13, -1.89], "upper_half": [-8.13, -1.89]}, "after": {"whole_slab": [-8.66, -2.81], "upper_half": [-8.66, -2.81]}}, "HSE06": {"before": {"whole_slab": [-8.96, -1.81], "upper_half": [-8.96, -1.81]}, "after": {"whole_slab": [-9.48, -2.61], "upper_half": [-9.48, -2.61]}}}, "rise_of_the_vacuum_level_over_the_held_atoms'_potential": {"r²SCAN+rVV10": 0.53, "RPBE": 0.51, "rev-vdW-DF2": 0.52, "HSE06": 0.5}}, "other_structures": {"others_that_r²SCAN+rVV10_relaxed_to_within_0.01_to_0.2_eV_a_cell": 0}, "structure": {"about": "Relaxed in r²SCAN+rVV10, in Cartesian Å, and without its 24 deepest atoms.", "cell": [[10.276, 0.0, 0.0], [-5.138, 8.899, 0.0], [0.0, 0.0, 26.0]], "added": ["F -2.47 4.28 11.00", "F 2.67 7.25 11.00", "F 5.23 8.74 11.00", "F 5.23 2.81 11.00", "F 0.09 5.77 11.00", "F 2.66 1.33 11.00", "F -0.04 6.00 6.43", "F 5.10 3.03 6.43", "F 10.24 0.06 6.43", "F 2.53 1.55 6.43", "F -2.61 4.51 6.43", "F 2.53 7.48 6.43"], "others": ["Mg 1.62 6.09 9.96", "Mg 6.76 3.12 9.96", "Mg 1.62 0.16 9.96", "Mg 4.19 1.64 9.96", "Mg 4.19 7.57 9.96", "Mg -0.95 4.60 9.96", "F -1.69 8.85 9.08", "F 0.88 4.40 9.07", "F 6.02 1.44 9.07", "F -4.25 7.37 9.07", "F 3.45 5.89 9.07", "F 8.59 2.92 9.07", "F 8.56 0.00 8.75", "F 5.99 4.46 8.75", "F 0.85 7.42 8.75", "F -1.72 5.94 8.75", "F 0.85 1.49 8.74", "F 3.42 2.97 8.74", "Mg -0.92 7.53 7.83", "Mg 6.78 0.12 7.83", "Mg -3.49 6.05 7.83", "Mg 9.35 1.60 7.83", "Mg 4.22 4.57 7.83", "Mg 1.65 3.08 7.83", "O 0.05 8.81 6.55", "O -2.52 7.33 6.55", "O 7.76 1.40 6.55", "O 5.19 5.85 6.55", "O 2.62 4.37 6.55", "O 0.05 2.88 6.55", "Mg -1.70 8.88 5.47", "Mg 8.58 2.94 5.47", "Mg 3.44 5.91 5.47", "Mg 6.01 1.46 5.47", "Mg -4.27 7.39 5.47", "Mg 0.87 4.43 5.47", "Mg -1.73 5.96 5.32", "Mg 0.84 7.44 5.32", "Mg 5.98 4.48 5.32", "Mg 8.55 0.03 5.32", "Mg 0.84 1.51 5.32", "Mg 3.41 2.99 5.32", "O 4.28 1.49 4.21", "O 6.85 2.97 4.21", "O 1.71 0.01 4.21", "O 1.71 5.94 4.21", "O 4.28 7.42 4.21", "O -0.86 4.46 4.21", "O -0.86 7.42 4.15", "O 4.28 4.45 4.15", "O 9.42 1.48 4.15", "O 6.85 0.00 4.15", "O -3.43 5.93 4.15", "O 1.71 2.97 4.15"]}, "run_times": ["r²SCAN+rVV10 relaxation of the starting surface in our DFT code, with other functionals' single points (84 atoms): 202 s on 16 vCPUs (AMD EPYC).", "r²SCAN+rVV10 relaxations of a gas in our DFT code, with other functionals' single points, 5 runs (2 to 3 atoms): 143 to 1,851 s each on 8 vCPUs (AMD EPYC, Intel Xeon).", "relaxations with the treatment undone, on the learned potential PET-MAD-S (1.6): 93 s on 16 vCPUs (Intel Xeon).", "HSE06 single points in our DFT code, from r²SCAN+rVV10's states (84 atoms): 457 s on 32 vCPUs (AMD EPYC).", "basin hopping on the learned potentials PET-MAD-XS and PET-MAD-S (1.6), 2 runs (90 atoms): 1,487 to 1,924 s each on 16 vCPUs (Intel Xeon).", "random changes to structures, with no calculation: 8 s on 4 vCPUs (AMD EPYC).", "relaxations with a learned potential, and not DFT (90 atoms): 29 s on one shared H100.", "r²SCAN+rVV10 relaxations of a coverage's candidates in our DFT code, with other functionals' single points (90 atoms): 1,107 s on 16 vCPUs (Intel Xeon).", "r²SCAN+rVV10 relaxations of the surfaces that products leave behind, in our DFT code, with other functionals' single points (87 atoms): 437 s on 16 vCPUs (AMD EPYC).", "HSE06 single points in our DFT code, from r²SCAN+rVV10's states (90 atoms): 38 s on one H100."]}